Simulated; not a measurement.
{"formula": "BaTa2O6", "space_group": "Pmma", "property": "dielectric response", "method": {"name": "r²SCAN perturbation theory, at 0 K", "program": "dft", "known_error": "In our tests against measurements, in r²SCAN, electronic permittivities under 5, in transition metals' compounds, were typically 10% off (4 crystals)."}, "notes": ["The indices and the reflectance, at normal incidence, hold well below the gap and above the vibrations, and the polarisability is by Clausius and Mossotti's relation. A single permittivity is a mean over directions, and the single index and the reflectance follow from the mean electronic permittivity. The principal indices are listed lowest first, and the birefringence is their spread.", "Tensors have x along a and y in the plane of a and b, and a Born tensor is that of the atom at its site's listed position, with a row for each direction of the field. An element's sites are numbered in the structure's order.", "The listed frequencies are harmonic, at Γ and transverse, with each degenerate set given once, and a negative one is imaginary. Stability away from Γ wasn't calculated.", "The values leave out spin–orbit coupling.", "The remaining notes are on the crystal's structure and ground state.", "In a wide-gap oxide of Ti, V, Nb, Ta, Mo or W, the gap in r²SCAN is typically 0 to 15% below the measured edge of absorption, by our tests."], "values": {"static_permittivity": null, "electronic_permittivity": 4.63, "ionic_permittivity": null, "refractive_index": 2.15, "principal_refractive_indices": [2.045, 2.145, 2.26], "birefringence": 0.215, "reflectance_below_the_gap": 0.134, "electronic_polarisability_Å3_per_formula_unit": 16.6, "static_permittivity_tensor": null, "electronic_permittivity_tensor": [[4.18, 0, 0], [0, 5.11, 0], [0, 0, 4.6]], "born_charges_e": [{"site": "Ba", "mean": 2.86, "tensor": [[2.88, 0, 0], [0, 2.8, 0], [0, 0, 2.9]]}, {"site": "Ta", "mean": 7.56, "tensor": [[6.25, 0, 0.68], [0, 8.87, 0], [0.24, 0, 7.56]]}, {"site": "O1", "mean": -3.13, "tensor": [[-2.08, 0, 1.57], [0, -1.59, 0], [1.97, 0, -5.72]]}, {"site": "O2", "mean": -3.01, "tensor": [[-5.18, 0, 0], [0, -1.82, 0], [0, 0, -2.03]]}, {"site": "O3", "mean": -3.18, "tensor": [[-1.34, 0, -0.14], [0, -6.77, 0], [-0.04, 0, -1.42]]}, {"site": "O4", "mean": -2.74, "tensor": [[-2.72, 0, -0.18], [0, -1.8, 0], [-0.49, 0, -3.72]]}], "infrared_active_frequencies_cm-1": [-45, 9, 49, 60, 86, 103, 128, 182, 207, 212, 253, 284, 315, 340, 347, 408, 479, 513, 563, 567, 636, 873, 879], "permittivity_that_each_adds": null, "other_optical_frequencies_cm-1": [-37, -33, 19, 56, 58, 73, 120, 147, 154, 201, 207, 249, 257, 260, 285, 292, 307, 321, 325, 408, 478, 513, 513, 540, 551, 583, 631, 796], "highest_polar_longitudinal_frequency_cm-1": 922}, "structure": {"cell": {"a": 10.467, "b": 3.922, "c": 6.194}, "sites": [["Ba", "2e", 0.25, 0, 0.1848], ["Ta", "4j", 0.0759, 0.5, 0.7151], ["O", "2b", 0, 0.5, 0], ["O", "2f", 0.25, 0.5, 0.8377], ["O", "4i", 0.0815, 0, 0.7205], ["O", "4j", 0.1083, 0.5, 0.3975]], "relaxed_in": "r²SCAN", "starting_structure": "a calculated one from the Open Quantum Materials Database"}, "ground_state": {"method": "r²SCAN", "program": "dft", "energy_above_hull_meV_per_atom": 24, "magnetic_order": "none"}, "notes_on_the_results": {"notes": ["The static permittivity is too unsure to count as a result. A vibration at Γ is imaginary, at 45i cm⁻¹, so in r²SCAN the crystal would distort, unless zero-point motion or heat holds it. The ions' response holds only at a minimum. Moving the atoms along the vibration at 45i cm⁻¹ would lower the space group to Pmc2_1. From the electrons and the real vibrations alone, the static permittivity would be 59.9 along a, 18825 along b and 79.1 along c, with a mean of 6321. That leaves out a polar vibration that came out imaginary or at zero, so a real crystal's value may be far higher for a field along that vibration's dipole.", "The lowest optical vibration's kinetic energy is 42% O, 34% Ta and 24% Ba, and the highest one's 100% O.", "By site, the lowest vibration's kinetic energy is 34% Ta, 24% Ba, 18% O1 and 13% O3.", "The structure's symmetry forbids piezoelectricity.", "The remaining notes are on the crystal's structure and ground state.", "The crystal lies 24 meV per atom above another structure of this formula, one built by analogy with a form of BaNb₂O₆, in space group Pbam."]}, "run_times": {"this_property": ["r²SCAN DFPT Γ-point phonons, permittivity and Born charges with their ground state (18 atoms, 40 k-points, further k-points of its own for the field's response): 53 s on 16 vCPUs (AMD EPYC)."]}}